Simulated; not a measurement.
{"subject": "A step of wet etching: the Si–N bond of Si(NH₂)₃–NHSi(CH₃)₃, attacked in water by H₃PO₄, with 3 further water molecules", "context": "The cluster is a free molecule that stands for one site of SiCN, with no lattice to hold it. The etchant is met in hot phosphoric acid. Clusters and etchants are crossed systematically, so this needn't be a workable etch, and one step's rate isn't a film's etch rate.", "cluster_smiles": "C[Si](C)(C)[NH:2][Si:1](N)(N)N", "etchant_smiles": "[OH:3]P(O)(O)=O", "numbered_atoms": "1 is the centre, 2 leaves it, and 3 or an atom like it attacks. Protons on N, O, S and halogens are free to move, so the names are of the starting forms.", "total_charge": 0, "method": {"search": "A learned potential (OrbMol-v2), with a correction for the solvent that we fitted to DFT, searched at random for the complexes, intermediates and saddles, with protons passing directly or by way of the other molecules. It kept only paths on which the named etchant breaks the named bond, though a water may bind the centre too, and which leave the cluster's other bonds whole. So an attack by another of the molecules, on another bond or on a capping group may be faster. Most of that search ran on a quicker network that we taught to copy the potential, which then refined the lowest. All structures are closed shells, so no path by way of radicals, or of the solid's own electrons and holes, was searched.", "structures_and_vibrations": "B3LYP-D4 in PySCF, in a C-PCM continuum of water with SMD's radii (but at least 2 Å for metals), then converged the lowest candidates, followed each saddle downhill to both its ends by relaxations in short steps, and gave the vibrations, by differences of its forces. Its basis is def2-SVP on H to F, and def2-TZVP on heavier atoms without the main groups' f functions, with diffuse functions on N, chalcogens and halogens. Every structure, vibration and energy here is from DFT or beyond. ", "energies": "Final energies are single points by PySCF, in the def2-TZVPD basis with density fitting, in SMD's continuum of water at 25 °C, with SMD18's radii for Br and I and at least 2 Å for each metal. Elements past Kr have def2's scalar-relativistic core potentials, and there is no other relativity, no spin–orbit coupling and no counterpoise correction. The second continuum is C-PCM, with 1.2 times the van der Waals radii (1.32 Å for H, and at least 2.4 Å for metals) and no surface tensions. The values in a vacuum are on the same structures. There most ions with two or more negative charges don't bind their last electrons, which only the basis holds in. CCSD(T) is a composite estimate of its basis limit in a vacuum, with ωB97M-V's solvation energy added: Hartree–Fock in quadruple zeta, MP2's correlation extrapolated from triple and quadruple zeta (both by PySCF), and Psi4's DLPNO-CCSD(T) less its local MP2 in triple zeta, with its normal cut-offs, but for a tight one on pairs and looser ones on triples. The bases are jun-cc-pV(n+d)Z for H, B to F and Al to Cl, cc-pwCVnZ for the d block, and aug-cc-pwCVnZ less its highest diffuse shell for the heavier p block, with core potentials from Cu on. The d block's outer cores and the heavier p block's d shells are correlated, and other cores are frozen. On 14 small reactions of ours, the local approximation was 0.014 eV (0.6% of their mean size) from canonical CCSD(T) on average, and at most 0.04 eV (3%), and bound every complex a little too weakly.", "charges_and_bond_orders": "Charges, Wiberg's bond orders (both in intrinsic atomic orbitals) and frontier levels are ωB97M-V's in SMD. Atoms are numbered by their lines in that point's own structure, and angles are in degrees.", "free_energies": "A free energy adds to each method's energy the zero-point and thermal terms of a rigid rotor and harmonic oscillator, with Grimme's free-rotor entropy for soft modes, at 1 mol/L. Each state is the lowest arrangement that was found for it, with no symmetry number or entropy of conformers, so values are for one bond. Changes of conformer and of hydrogen bonds, the moves of protons away from an intermediate's centre or within the reactants' and products' complexes, and a metal's uptake of water are all taken to be fast.", "barriers_and_rates": "The barrier is the largest rise in free energy along the path, from the separate reactants, their complex, or any intermediate that is reached before that rise's top. B3LYP-D4, with estimated thermal terms, judges which minima off the path are so reached. But where such a minimum seemed deep enough to raise the barrier, and its way in lay within about 30 kJ/mol of that top, ωB97M-V at 25 °C settles it for all methods. Every method's barrier is along the path that is lowest by ωB97M-V, which needn't be its own lowest. Rates are Eyring's, with no tunnelling or recrossing. The continuum is that of pure water at 25 °C at every temperature, which is a rough stand-in for a hot or concentrated bath, and its own entropy is counted in the energy. Bringing molecules together costs a gas's entropy here, so a barrier from the separate reactants probably grows too fast with temperature, by roughly 15 kJ/mol in 100 K, and these rates give no reliable activation energy."}, "known_errors": "These calculations missed their check against measurements, in every method. On 31 measured rates of molecules in water, ωB97M-V's barriers are 13 kJ/mol (17%) off on average, which is over a hundredfold in rate. It orders 49 of 53 clearly different pairs of molecules' rates rightly, but its differences are about as far off as the measured ones are large. Against 19 etch rates of Si, Ge and their compounds, each taken as one site's barrier, it's 27 kJ/mol (30%) off, and orders only 16 of 21 clear pairs rightly, so it doesn't predict selectivities. Its 22 activation energies are 30 kJ/mol (51%) too low on average. No molecule tested an oxidation, fluoride's attack on Si, or any bond of Si or Ge but Si–O, and nothing tested HfO₂, ZrO₂, a low-k film or any III–V compound but AlN. For Si–N bonds, ωB97M-V's barriers are 38 kJ/mol (40%) too low on average against six etch rates of silicon nitride, and they wrongly make it faster than silica in dilute HF. In our own tests, three new searches in place of the one, with an earlier and less thorough way of following them up, moved 102 barriers by 4 kJ/mol (6%) on average, 13 of them by over 10, and by at most 26. Converging and vibrating the structures again in a triple-zeta basis on every atom moved 21 smaller cases' barriers by 1.2 kJ/mol (1.4%) on average, and by at most 4. The forces leave out the grid's response. Adding it, on a finer grid, moved 34 structures' free energies by 0.3 kJ/mol on average (0.4% of a typical barrier), and by at most 3.", "separate_reactants": {"about": "The zero of every level is the cluster alone at 1 mol/L, and the etchant together with its waters at 1 mol/L, each in the continuum.", "cluster": {"centre": "Si6", "centre's_charge": 1.73, "centre's_neighbours": [{"atoms": "Si6–N5", "group": "NH(Si), which leaves", "length_ang": 1.723, "bond_order": 0.77, "charge": -1.18, "hydrogen_bonds_accepted": 0}, {"atoms": "Si6–N7", "group": "NH₂", "length_ang": 1.727, "bond_order": 0.8, "charge": -1.05, "hydrogen_bonds_accepted": 0, "angle_from_the_leaving_atom": 104}, {"atoms": "Si6–N8", "group": "NH₂", "length_ang": 1.724, "bond_order": 0.79, "charge": -1.05, "hydrogen_bonds_accepted": 0, "angle_from_the_leaving_atom": 105}, {"atoms": "Si6–N9", "group": "NH₂", "length_ang": 1.725, "bond_order": 0.8, "charge": -1.06, "hydrogen_bonds_accepted": 0, "angle_from_the_leaving_atom": 121}], "highest_filled_eV": -9.007, "lowest_empty_eV": 0.826}, "etchant_with_its_waters": {"molecules": "H₃PO₄ + 3 H₂O", "highest_filled_eV": -11.023, "imaginary_modes_counted_as_real_per_cm": ["14i"]}}, "mechanism": "associative: the centre takes a new group, and the bond breaks afterwards", "lowest_path_found": [{"point": "the reactants' complex", "molecules": "Si₂C₃H₁₇N₄⁺ + H₂PO₄⁻ + 3 H₂O", "free_energy_at_25_C_kJ_per_mol": {"ωB97M-V": -21.2, "PBE0-D3(BJ)": -34.0, "r²SCAN-D4": -31.2, "LC-ωPBE-D3(BJ)": -30.0, "ωB97M-V in C-PCM": -10.4}, "energy_without_thermal_terms_by_ωB97M-V_kJ_per_mol": -90.8, "centre": "Si6", "centre's_charge": 1.78, "centre's_neighbours": [{"atoms": "Si6–N5", "group": "NH(Si), which leaves", "length_ang": 1.683, "bond_order": 0.88, "charge": -1.18, "hydrogen_bonds_accepted": 0}, {"atoms": "Si6–N7", "group": "NH₂", "length_ang": 1.728, "bond_order": 0.78, "charge": -1.0, "hydrogen_bonds_accepted": 1, "angle_from_the_leaving_atom": 114}, {"atoms": "Si6–N8", "group": "NH₃", "length_ang": 1.851, "bond_order": 0.54, "charge": -0.8, "hydrogen_bonds_accepted": 0, "angle_from_the_leaving_atom": 105}, {"atoms": "Si6–N9", "group": "NH₂", "length_ang": 1.687, "bond_order": 0.89, "charge": -1.04, "hydrogen_bonds_accepted": 0, "angle_from_the_leaving_atom": 112}]}, {"point": "saddle 1", "what": "Between the two ends of its descents, Si6–O17 forms.", "unstable_mode_per_cm": "108i", "that_mode_mostly_changes": ["Si6–O17"], "free_energy_at_25_C_kJ_per_mol": {"ωB97M-V": 1.2, "PBE0-D3(BJ)": -6.4, "r²SCAN-D4": -6.3, "LC-ωPBE-D3(BJ)": -7.1, "ωB97M-V in C-PCM": 22.2}, "energy_without_thermal_terms_by_ωB97M-V_kJ_per_mol": -83.5, "centre": "Si6", "centre's_charge": 1.72, "centre's_neighbours": [{"atoms": "Si6–N5", "group": "NH(Si), which leaves", "length_ang": 1.726, "bond_order": 0.77, "charge": -1.15, "hydrogen_bonds_accepted": 1}, {"atoms": "Si6–N7", "group": "NH₃", "length_ang": 1.879, "bond_order": 0.54, "charge": -0.78, "hydrogen_bonds_accepted": 0, "angle_from_the_leaving_atom": 101}, {"atoms": "Si6–N8", "group": "NH₂", "length_ang": 1.694, "bond_order": 0.88, "charge": -1.02, "hydrogen_bonds_accepted": 0, "angle_from_the_leaving_atom": 120}, {"atoms": "Si6–N9", "group": "NH₂", "length_ang": 1.742, "bond_order": 0.77, "charge": -0.99, "hydrogen_bonds_accepted": 1, "angle_from_the_leaving_atom": 110}, {"atoms": "Si6–O17", "group": "OH₂", "length_ang": 2.387, "bond_order": 0.18, "charge": -0.75, "hydrogen_bonds_accepted": 0, "angle_from_the_leaving_atom": 84}]}, {"point": "intermediate 1", "what": "an adduct", "molecules": "Si₂C₃H₁₉N₄O⁺ + H₂PO₄⁻ + 2 H₂O", "free_energy_at_25_C_kJ_per_mol": {"ωB97M-V": -7.2, "PBE0-D3(BJ)": -19.1, "r²SCAN-D4": -19.9, "LC-ωPBE-D3(BJ)": -18.7, "ωB97M-V in C-PCM": 3.3}, "energy_without_thermal_terms_by_ωB97M-V_kJ_per_mol": -89.3, "centre": "Si6", "centre's_charge": 1.71, "centre's_neighbours": [{"atoms": "Si6–N5", "group": "NH(Si), which leaves", "length_ang": 1.753, "bond_order": 0.72, "charge": -1.15, "hydrogen_bonds_accepted": 1}, {"atoms": "Si6–N7", "group": "NH₃", "length_ang": 1.972, "bond_order": 0.45, "charge": -0.77, "hydrogen_bonds_accepted": 0, "angle_from_the_leaving_atom": 92}, {"atoms": "Si6–N8", "group": "NH₂", "length_ang": 1.709, "bond_order": 0.85, "charge": -1.03, "hydrogen_bonds_accepted": 0, "angle_from_the_leaving_atom": 123}, {"atoms": "Si6–N9", "group": "NH₂", "length_ang": 1.763, "bond_order": 0.73, "charge": -0.98, "hydrogen_bonds_accepted": 1, "angle_from_the_leaving_atom": 113}, {"atoms": "Si6–O17", "group": "OH₂", "length_ang": 1.923, "bond_order": 0.39, "charge": -0.71, "hydrogen_bonds_accepted": 0, "angle_from_the_leaving_atom": 90}]}, {"point": "saddle 2", "what": "Between the two ends of its descents, H32 moves from O13 to N5 and H40 moves from O17 to O10.", "unstable_mode_per_cm": "641i", "that_mode_mostly_changes": ["O10–H40", "O17–H40"], "free_energy_at_25_C_kJ_per_mol": {"ωB97M-V": -13.8, "PBE0-D3(BJ)": -29.0, "r²SCAN-D4": -32.7, "LC-ωPBE-D3(BJ)": -28.4, "ωB97M-V in C-PCM": -1.6}, "energy_without_thermal_terms_by_ωB97M-V_kJ_per_mol": -89.0, "note": "By ωB97M-V, with the thermal terms, it lies under a neighbouring minimum, and so is no barrier from that side.", "centre": "Si6", "centre's_charge": 1.71, "centre's_neighbours": [{"atoms": "Si6–N5", "group": "NH(Si), which leaves", "length_ang": 1.774, "bond_order": 0.69, "charge": -1.13, "hydrogen_bonds_accepted": 1}, {"atoms": "Si6–N7", "group": "NH₃", "length_ang": 2.02, "bond_order": 0.41, "charge": -0.76, "hydrogen_bonds_accepted": 0, "angle_from_the_leaving_atom": 90}, {"atoms": "Si6–N8", "group": "NH₂", "length_ang": 1.709, "bond_order": 0.85, "charge": -1.02, "hydrogen_bonds_accepted": 0, "angle_from_the_leaving_atom": 121}, {"atoms": "Si6–N9", "group": "NH₂", "length_ang": 1.763, "bond_order": 0.73, "charge": -0.98, "hydrogen_bonds_accepted": 1, "angle_from_the_leaving_atom": 113}, {"atoms": "Si6–O17", "group": "OH₂", "length_ang": 1.84, "bond_order": 0.47, "charge": -0.76, "hydrogen_bonds_accepted": 0, "angle_from_the_leaving_atom": 94}], "other_changing_bonds": [{"atoms": "O10–H40", "length_ang": 1.223, "bond_order": 0.41}, {"atoms": "O13–H32", "length_ang": 1.04, "bond_order": 0.65}, {"atoms": "O17–H40", "length_ang": 1.191, "bond_order": 0.43}]}, {"point": "intermediate 2", "what": "an adduct", "molecules": "Si₂C₃H₁₉N₄O⁺ + H₂PO₄⁻ + 2 H₂O", "free_energy_at_25_C_kJ_per_mol": {"ωB97M-V": -44.3, "PBE0-D3(BJ)": -53.8, "r²SCAN-D4": -55.0, "LC-ωPBE-D3(BJ)": -57.1, "ωB97M-V in C-PCM": -23.7}, "energy_without_thermal_terms_by_ωB97M-V_kJ_per_mol": -138.5, "centre": "Si6", "centre's_charge": 1.72, "centre's_neighbours": [{"atoms": "Si6–N5", "group": "NH₂(Si), which leaves", "length_ang": 1.869, "bond_order": 0.53, "charge": -0.93, "hydrogen_bonds_accepted": 0}, {"atoms": "Si6–N7", "group": "NH₃", "length_ang": 2.01, "bond_order": 0.42, "charge": -0.77, "hydrogen_bonds_accepted": 0, "angle_from_the_leaving_atom": 86}, {"atoms": "Si6–N8", "group": "NH₂", "length_ang": 1.707, "bond_order": 0.86, "charge": -1.02, "hydrogen_bonds_accepted": 0, "angle_from_the_leaving_atom": 117}, {"atoms": "Si6–N9", "group": "NH₂", "length_ang": 1.751, "bond_order": 0.76, "charge": -0.99, "hydrogen_bonds_accepted": 1, "angle_from_the_leaving_atom": 112}, {"atoms": "Si6–O17", "group": "OH", "length_ang": 1.746, "bond_order": 0.58, "charge": -0.88, "hydrogen_bonds_accepted": 1, "angle_from_the_leaving_atom": 92}]}, {"point": "saddle 3", "what": "Between the two ends of its descents, H33 moves from O10 to N9.", "unstable_mode_per_cm": "666i", "that_mode_mostly_changes": ["N9–H33", "O10–H33"], "free_energy_at_25_C_kJ_per_mol": {"ωB97M-V": -51.5, "PBE0-D3(BJ)": -60.9, "r²SCAN-D4": -67.7, "LC-ωPBE-D3(BJ)": -64.4, "ωB97M-V in C-PCM": -31.0}, "energy_without_thermal_terms_by_ωB97M-V_kJ_per_mol": -129.7, "note": "By ωB97M-V, with the thermal terms, it lies under a neighbouring minimum, and so is no barrier from that side.", "centre": "Si6", "centre's_charge": 1.74, "centre's_neighbours": [{"atoms": "Si6–N5", "group": "NH₂(Si), which leaves", "length_ang": 1.983, "bond_order": 0.45, "charge": -0.91, "hydrogen_bonds_accepted": 0}, {"atoms": "Si6–N7", "group": "NH₃", "length_ang": 1.96, "bond_order": 0.45, "charge": -0.77, "hydrogen_bonds_accepted": 0, "angle_from_the_leaving_atom": 177}, {"atoms": "Si6–N8", "group": "NH₂", "length_ang": 1.704, "bond_order": 0.86, "charge": -1.02, "hydrogen_bonds_accepted": 0, "angle_from_the_leaving_atom": 92}, {"atoms": "Si6–N9", "group": "NH₂", "length_ang": 1.801, "bond_order": 0.64, "charge": -0.93, "hydrogen_bonds_accepted": 1, "angle_from_the_leaving_atom": 88}, {"atoms": "Si6–O17", "group": "OH", "length_ang": 1.657, "bond_order": 0.73, "charge": -0.93, "hydrogen_bonds_accepted": 0, "angle_from_the_leaving_atom": 91}], "other_changing_bonds": [{"atoms": "N9–H33", "length_ang": 1.38, "bond_order": 0.35}, {"atoms": "O10–H33", "length_ang": 1.147, "bond_order": 0.49}]}, {"point": "intermediate 3", "what": "an adduct", "molecules": "Si₂C₃H₂₀N₄O²⁺ + HPO₄²⁻ + 2 H₂O", "free_energy_at_25_C_kJ_per_mol": {"ωB97M-V": -56.6, "PBE0-D3(BJ)": -69.4, "r²SCAN-D4": -70.9, "LC-ωPBE-D3(BJ)": -72.2, "ωB97M-V in C-PCM": -34.1}, "energy_without_thermal_terms_by_ωB97M-V_kJ_per_mol": -150.3, "centre": "Si6", "centre's_charge": 1.75, "centre's_neighbours": [{"atoms": "Si6–N5", "group": "NH₂(Si), which leaves", "length_ang": 1.84, "bond_order": 0.56, "charge": -0.96, "hydrogen_bonds_accepted": 0}, {"atoms": "Si6–N7", "group": "NH₃", "length_ang": 1.969, "bond_order": 0.45, "charge": -0.76, "hydrogen_bonds_accepted": 0, "angle_from_the_leaving_atom": 90}, {"atoms": "Si6–N8", "group": "NH₂", "length_ang": 1.698, "bond_order": 0.89, "charge": -1.02, "hydrogen_bonds_accepted": 0, "angle_from_the_leaving_atom": 123}, {"atoms": "Si6–N9", "group": "NH₃", "length_ang": 1.961, "bond_order": 0.46, "charge": -0.77, "hydrogen_bonds_accepted": 0, "angle_from_the_leaving_atom": 89}, {"atoms": "Si6–O17", "group": "OH", "length_ang": 1.643, "bond_order": 0.76, "charge": -0.95, "hydrogen_bonds_accepted": 0, "angle_from_the_leaving_atom": 109}]}, {"point": "saddle 4", "what": "Between the two ends of its descents, H28 moves from N5 to O12.", "unstable_mode_per_cm": "928i", "that_mode_mostly_changes": ["N5–H28", "O12–H28"], "free_energy_at_25_C_kJ_per_mol": {"ωB97M-V": -50.6, "PBE0-D3(BJ)": -61.0, "r²SCAN-D4": -67.4, "LC-ωPBE-D3(BJ)": -64.3, "ωB97M-V in C-PCM": -27.2}, "energy_without_thermal_terms_by_ωB97M-V_kJ_per_mol": -133.2, "centre": "Si6", "centre's_charge": 1.74, "centre's_neighbours": [{"atoms": "Si6–N5", "group": "NH(Si), which leaves", "length_ang": 1.793, "bond_order": 0.63, "charge": -1.07, "hydrogen_bonds_accepted": 1}, {"atoms": "Si6–N7", "group": "NH₃", "length_ang": 1.964, "bond_order": 0.45, "charge": -0.76, "hydrogen_bonds_accepted": 0, "angle_from_the_leaving_atom": 91}, {"atoms": "Si6–N8", "group": "NH₃", "length_ang": 1.983, "bond_order": 0.44, "charge": -0.76, "hydrogen_bonds_accepted": 0, "angle_from_the_leaving_atom": 91}, {"atoms": "Si6–N9", "group": "NH₂", "length_ang": 1.705, "bond_order": 0.86, "charge": -1.03, "hydrogen_bonds_accepted": 0, "angle_from_the_leaving_atom": 121}, {"atoms": "Si6–O17", "group": "OH", "length_ang": 1.653, "bond_order": 0.76, "charge": -0.92, "hydrogen_bonds_accepted": 0, "angle_from_the_leaving_atom": 113}], "other_changing_bonds": [{"atoms": "N5–H28", "length_ang": 1.316, "bond_order": 0.39}, {"atoms": "O12–H28", "length_ang": 1.192, "bond_order": 0.44}]}, {"point": "intermediate 4", "what": "an adduct", "molecules": "Si₂C₃H₁₉N₄O⁺ + H₂PO₄⁻ + 2 H₂O", "free_energy_at_25_C_kJ_per_mol": {"ωB97M-V": -59.6, "PBE0-D3(BJ)": -69.8, "r²SCAN-D4": -71.7, "LC-ωPBE-D3(BJ)": -71.3, "ωB97M-V in C-PCM": -37.8}, "energy_without_thermal_terms_by_ωB97M-V_kJ_per_mol": -155.0, "centre": "Si6", "centre's_charge": 1.74, "centre's_neighbours": [{"atoms": "Si6–N5", "group": "NH(Si), which leaves", "length_ang": 1.741, "bond_order": 0.73, "charge": -1.17, "hydrogen_bonds_accepted": 1}, {"atoms": "Si6–N7", "group": "NH₂", "length_ang": 1.743, "bond_order": 0.78, "charge": -0.99, "hydrogen_bonds_accepted": 1, "angle_from_the_leaving_atom": 116}, {"atoms": "Si6–N8", "group": "NH₃", "length_ang": 2.005, "bond_order": 0.43, "charge": -0.76, "hydrogen_bonds_accepted": 0, "angle_from_the_leaving_atom": 91}, {"atoms": "Si6–N9", "group": "NH₃", "length_ang": 1.956, "bond_order": 0.46, "charge": -0.77, "hydrogen_bonds_accepted": 0, "angle_from_the_leaving_atom": 94}, {"atoms": "Si6–O17", "group": "OH", "length_ang": 1.668, "bond_order": 0.73, "charge": -0.9, "hydrogen_bonds_accepted": 0, "angle_from_the_leaving_atom": 118}]}, {"point": "saddle 5", "what": "Between the two ends of its descents, H31 moves from O14 to N8.", "unstable_mode_per_cm": "859i", "that_mode_mostly_changes": ["N8–H31", "O14–H31"], "free_energy_at_25_C_kJ_per_mol": {"ωB97M-V": -51.1, "PBE0-D3(BJ)": -64.6, "r²SCAN-D4": -71.4, "LC-ωPBE-D3(BJ)": -62.4, "ωB97M-V in C-PCM": -36.0}, "energy_without_thermal_terms_by_ωB97M-V_kJ_per_mol": -140.1, "centre": "Si6", "centre's_charge": 1.75, "centre's_neighbours": [{"atoms": "Si6–N5", "group": "NH(Si), which leaves", "length_ang": 1.713, "bond_order": 0.83, "charge": -1.17, "hydrogen_bonds_accepted": 0}, {"atoms": "Si6–N7", "group": "NH₃", "length_ang": 1.96, "bond_order": 0.46, "charge": -0.77, "hydrogen_bonds_accepted": 0, "angle_from_the_leaving_atom": 94}, {"atoms": "Si6–N8", "group": "NH₂", "length_ang": 1.801, "bond_order": 0.63, "charge": -0.91, "hydrogen_bonds_accepted": 1, "angle_from_the_leaving_atom": 120}, {"atoms": "Si6–N9", "group": "NH₃", "length_ang": 1.973, "bond_order": 0.45, "charge": -0.76, "hydrogen_bonds_accepted": 0, "angle_from_the_leaving_atom": 94}, {"atoms": "Si6–O17", "group": "OH", "length_ang": 1.653, "bond_order": 0.75, "charge": -0.93, "hydrogen_bonds_accepted": 0, "angle_from_the_leaving_atom": 121}], "other_changing_bonds": [{"atoms": "N8–H31", "length_ang": 1.328, "bond_order": 0.39}, {"atoms": "O14–H31", "length_ang": 1.181, "bond_order": 0.45}]}, {"point": "intermediate 5", "what": "an adduct", "molecules": "Si₂C₃H₂₀N₄O²⁺ + HPO₄²⁻ + 2 H₂O", "free_energy_at_25_C_kJ_per_mol": {"ωB97M-V": -54.3, "PBE0-D3(BJ)": -66.8, "r²SCAN-D4": -71.7, "LC-ωPBE-D3(BJ)": -67.4, "ωB97M-V in C-PCM": -31.0}, "energy_without_thermal_terms_by_ωB97M-V_kJ_per_mol": -151.8, "centre": "Si6", "centre's_charge": 1.75, "centre's_neighbours": [{"atoms": "Si6–N5", "group": "NH(Si), which leaves", "length_ang": 1.704, "bond_order": 0.85, "charge": -1.16, "hydrogen_bonds_accepted": 0}, {"atoms": "Si6–N7", "group": "NH₃", "length_ang": 1.937, "bond_order": 0.48, "charge": -0.77, "hydrogen_bonds_accepted": 0, "angle_from_the_leaving_atom": 96}, {"atoms": "Si6–N8", "group": "NH₃", "length_ang": 1.956, "bond_order": 0.47, "charge": -0.77, "hydrogen_bonds_accepted": 0, "angle_from_the_leaving_atom": 93}, {"atoms": "Si6–N9", "group": "NH₃", "length_ang": 1.871, "bond_order": 0.54, "charge": -0.8, "hydrogen_bonds_accepted": 0, "angle_from_the_leaving_atom": 115}, {"atoms": "Si6–O17", "group": "OH", "length_ang": 1.642, "bond_order": 0.78, "charge": -0.92, "hydrogen_bonds_accepted": 0, "angle_from_the_leaving_atom": 127}]}, {"point": "saddle 6", "what": "Between the two ends of its descents, Si6–O13 forms.", "unstable_mode_per_cm": "101i", "that_mode_mostly_changes": ["Si6–O13"], "free_energy_at_25_C_kJ_per_mol": {"ωB97M-V": -26.8, "PBE0-D3(BJ)": -33.5, "r²SCAN-D4": -39.8, "LC-ωPBE-D3(BJ)": -39.6, "ωB97M-V in C-PCM": -0.3}, "energy_without_thermal_terms_by_ωB97M-V_kJ_per_mol": -115.9, "centre": "Si6", "centre's_charge": 1.77, "centre's_neighbours": [{"atoms": "Si6–N5", "group": "NH(Si), which leaves", "length_ang": 1.699, "bond_order": 0.81, "charge": -1.18, "hydrogen_bonds_accepted": 0}, {"atoms": "Si6–N7", "group": "NH₃", "length_ang": 1.955, "bond_order": 0.46, "charge": -0.76, "hydrogen_bonds_accepted": 0, "angle_from_the_leaving_atom": 99}, {"atoms": "Si6–N8", "group": "NH₃", "length_ang": 1.959, "bond_order": 0.47, "charge": -0.76, "hydrogen_bonds_accepted": 0, "angle_from_the_leaving_atom": 100}, {"atoms": "Si6–N9", "group": "NH₃", "length_ang": 1.884, "bond_order": 0.55, "charge": -0.77, "hydrogen_bonds_accepted": 0, "angle_from_the_leaving_atom": 107}, {"atoms": "Si6–O13", "group": "O(P)", "length_ang": 2.904, "bond_order": 0.06, "charge": -1.13, "hydrogen_bonds_accepted": 1, "angle_from_the_leaving_atom": 169}, {"atoms": "Si6–O17", "group": "OH", "length_ang": 1.659, "bond_order": 0.75, "charge": -0.9, "hydrogen_bonds_accepted": 1, "angle_from_the_leaving_atom": 112}]}, {"point": "intermediate 6", "what": "an adduct", "molecules": "Si₂C₃H₂₁PN₄O₅ + 2 H₂O", "free_energy_at_25_C_kJ_per_mol": {"ωB97M-V": -88.1, "PBE0-D3(BJ)": -90.9, "r²SCAN-D4": -95.7, "LC-ωPBE-D3(BJ)": -100.4, "ωB97M-V in C-PCM": -71.0}, "energy_without_thermal_terms_by_ωB97M-V_kJ_per_mol": -186.7, "centre": "Si6", "centre's_charge": 1.72, "centre's_neighbours": [{"atoms": "Si6–N5", "group": "NH(Si), which leaves", "length_ang": 1.77, "bond_order": 0.7, "charge": -1.17, "hydrogen_bonds_accepted": 0}, {"atoms": "Si6–N7", "group": "NH₃", "length_ang": 2.01, "bond_order": 0.42, "charge": -0.76, "hydrogen_bonds_accepted": 0, "angle_from_the_leaving_atom": 89}, {"atoms": "Si6–N8", "group": "NH₃", "length_ang": 1.99, "bond_order": 0.44, "charge": -0.75, "hydrogen_bonds_accepted": 0, "angle_from_the_leaving_atom": 93}, {"atoms": "Si6–N9", "group": "NH₃", "length_ang": 1.974, "bond_order": 0.46, "charge": -0.76, "hydrogen_bonds_accepted": 0, "angle_from_the_leaving_atom": 174}, {"atoms": "Si6–O13", "group": "O(P)", "length_ang": 1.74, "bond_order": 0.55, "charge": -0.99, "hydrogen_bonds_accepted": 0, "angle_from_the_leaving_atom": 93}, {"atoms": "Si6–O17", "group": "OH", "length_ang": 1.756, "bond_order": 0.58, "charge": -0.89, "hydrogen_bonds_accepted": 1, "angle_from_the_leaving_atom": 98}]}, {"point": "saddle 7", "what": "Between the two ends of its descents, H37 moves from O15 to N5.", "unstable_mode_per_cm": "703i", "that_mode_mostly_changes": ["O15–H37", "N5–H37"], "free_energy_at_25_C_kJ_per_mol": {"ωB97M-V": -51.8, "PBE0-D3(BJ)": -62.1, "r²SCAN-D4": -71.0, "LC-ωPBE-D3(BJ)": -71.8, "ωB97M-V in C-PCM": -29.4}, "energy_without_thermal_terms_by_ωB97M-V_kJ_per_mol": -149.6, "centre": "Si6", "centre's_charge": 1.71, "centre's_neighbours": [{"atoms": "Si6–N5", "group": "NH₂(Si), which leaves", "length_ang": 1.868, "bond_order": 0.57, "charge": -0.99, "hydrogen_bonds_accepted": 0}, {"atoms": "Si6–N7", "group": "NH₃", "length_ang": 1.996, "bond_order": 0.45, "charge": -0.75, "hydrogen_bonds_accepted": 0, "angle_from_the_leaving_atom": 86}, {"atoms": "Si6–N8", "group": "NH₃", "length_ang": 1.96, "bond_order": 0.48, "charge": -0.75, "hydrogen_bonds_accepted": 0, "angle_from_the_leaving_atom": 92}, {"atoms": "Si6–N9", "group": "NH₃", "length_ang": 1.967, "bond_order": 0.47, "charge": -0.76, "hydrogen_bonds_accepted": 0, "angle_from_the_leaving_atom": 172}, {"atoms": "Si6–O13", "group": "O(P)", "length_ang": 1.735, "bond_order": 0.56, "charge": -0.99, "hydrogen_bonds_accepted": 0, "angle_from_the_leaving_atom": 94}, {"atoms": "Si6–O17", "group": "OH", "length_ang": 1.722, "bond_order": 0.62, "charge": -0.92, "hydrogen_bonds_accepted": 1, "angle_from_the_leaving_atom": 95}], "other_changing_bonds": [{"atoms": "N5–H37", "length_ang": 1.201, "bond_order": 0.53}, {"atoms": "O15–H37", "length_ang": 1.341, "bond_order": 0.33}]}, {"point": "intermediate 7", "what": "an adduct", "molecules": "Si₂C₃H₂₁PN₄O₅ + 2 H₂O", "free_energy_at_25_C_kJ_per_mol": {"ωB97M-V": -99.2, "PBE0-D3(BJ)": -106.2, "r²SCAN-D4": -110.9, "LC-ωPBE-D3(BJ)": -117.6, "ωB97M-V in C-PCM": -63.1}, "energy_without_thermal_terms_by_ωB97M-V_kJ_per_mol": -212.2, "centre": "Si6", "centre's_charge": 1.73, "centre's_neighbours": [{"atoms": "Si6–N5", "group": "NH₂(Si), which leaves", "length_ang": 1.955, "bond_order": 0.49, "charge": -0.9, "hydrogen_bonds_accepted": 0}, {"atoms": "Si6–N7", "group": "NH₃", "length_ang": 1.937, "bond_order": 0.49, "charge": -0.76, "hydrogen_bonds_accepted": 0, "angle_from_the_leaving_atom": 176}, {"atoms": "Si6–N8", "group": "NH₃", "length_ang": 1.947, "bond_order": 0.48, "charge": -0.76, "hydrogen_bonds_accepted": 0, "angle_from_the_leaving_atom": 91}, {"atoms": "Si6–N9", "group": "NH₃", "length_ang": 1.95, "bond_order": 0.48, "charge": -0.76, "hydrogen_bonds_accepted": 0, "angle_from_the_leaving_atom": 91}, {"atoms": "Si6–O13", "group": "O(P)", "length_ang": 1.713, "bond_order": 0.59, "charge": -1.01, "hydrogen_bonds_accepted": 0, "angle_from_the_leaving_atom": 91}, {"atoms": "Si6–O17", "group": "OH", "length_ang": 1.724, "bond_order": 0.63, "charge": -0.94, "hydrogen_bonds_accepted": 0, "angle_from_the_leaving_atom": 91}]}, {"point": "saddle 8", "what": "Between the two ends of its descents, H38 moves from N9 to O12.", "unstable_mode_per_cm": "216i", "that_mode_mostly_changes": ["N9–H38"], "free_energy_at_25_C_kJ_per_mol": {"ωB97M-V": -70.6, "PBE0-D3(BJ)": -69.9, "r²SCAN-D4": -74.4, "LC-ωPBE-D3(BJ)": -81.0, "ωB97M-V in C-PCM": -53.6}, "energy_without_thermal_terms_by_ωB97M-V_kJ_per_mol": -167.5, "centre": "Si6", "centre's_charge": 1.73, "centre's_neighbours": [{"atoms": "Si6–N5", "group": "NH₂(Si), which leaves", "length_ang": 1.997, "bond_order": 0.43, "charge": -0.91, "hydrogen_bonds_accepted": 0}, {"atoms": "Si6–N7", "group": "NH₃", "length_ang": 1.971, "bond_order": 0.44, "charge": -0.76, "hydrogen_bonds_accepted": 0, "angle_from_the_leaving_atom": 172}, {"atoms": "Si6–N8", "group": "NH₃", "length_ang": 1.976, "bond_order": 0.45, "charge": -0.75, "hydrogen_bonds_accepted": 0, "angle_from_the_leaving_atom": 87}, {"atoms": "Si6–N9", "group": "NH₂", "length_ang": 1.777, "bond_order": 0.71, "charge": -1.06, "hydrogen_bonds_accepted": 0, "angle_from_the_leaving_atom": 95}, {"atoms": "Si6–O13", "group": "O(P)", "length_ang": 1.768, "bond_order": 0.52, "charge": -0.99, "hydrogen_bonds_accepted": 0, "angle_from_the_leaving_atom": 89}, {"atoms": "Si6–O17", "group": "OH", "length_ang": 1.741, "bond_order": 0.6, "charge": -0.96, "hydrogen_bonds_accepted": 0, "angle_from_the_leaving_atom": 89}], "other_changing_bonds": [{"atoms": "N9–H38", "length_ang": 3.784, "bond_order": 0}]}, {"point": "intermediate 8", "what": "an adduct", "molecules": "Si₂C₃H₂₁PN₄O₅ + 2 H₂O", "free_energy_at_25_C_kJ_per_mol": {"ωB97M-V": -74.8, "PBE0-D3(BJ)": -80.1, "r²SCAN-D4": -84.4, "LC-ωPBE-D3(BJ)": -89.3, "ωB97M-V in C-PCM": -52.5}, "energy_without_thermal_terms_by_ωB97M-V_kJ_per_mol": -177.4, "centre": "Si6", "centre's_charge": 1.72, "centre's_neighbours": [{"atoms": "Si6–N5", "group": "NH₂(Si), which leaves", "length_ang": 1.989, "bond_order": 0.45, "charge": -0.91, "hydrogen_bonds_accepted": 0}, {"atoms": "Si6–N7", "group": "NH₃", "length_ang": 1.958, "bond_order": 0.46, "charge": -0.76, "hydrogen_bonds_accepted": 0, "angle_from_the_leaving_atom": 174}, {"atoms": "Si6–N8", "group": "NH₃", "length_ang": 1.971, "bond_order": 0.46, "charge": -0.75, "hydrogen_bonds_accepted": 0, "angle_from_the_leaving_atom": 88}, {"atoms": "Si6–N9", "group": "NH₂", "length_ang": 1.811, "bond_order": 0.66, "charge": -0.98, "hydrogen_bonds_accepted": 1, "angle_from_the_leaving_atom": 94}, {"atoms": "Si6–O13", "group": "O(P)", "length_ang": 1.755, "bond_order": 0.54, "charge": -0.99, "hydrogen_bonds_accepted": 0, "angle_from_the_leaving_atom": 89}, {"atoms": "Si6–O17", "group": "OH", "length_ang": 1.742, "bond_order": 0.6, "charge": -0.95, "hydrogen_bonds_accepted": 0, "angle_from_the_leaving_atom": 89}]}, {"point": "saddle 9", "what": "Between the two ends of its descents, Si6–N5 breaks.", "unstable_mode_per_cm": "62i", "that_mode_mostly_changes": ["N5–Si6"], "free_energy_at_25_C_kJ_per_mol": {"ωB97M-V": -54.8, "PBE0-D3(BJ)": -57.4, "r²SCAN-D4": -64.7, "LC-ωPBE-D3(BJ)": -61.8, "ωB97M-V in C-PCM": -45.0}, "energy_without_thermal_terms_by_ωB97M-V_kJ_per_mol": -143.6, "centre": "Si6", "centre's_charge": 1.78, "centre's_neighbours": [{"atoms": "Si6–N5", "group": "NH₂(Si), which leaves", "length_ang": 3.016, "bond_order": 0.07, "charge": -1.01, "hydrogen_bonds_accepted": 0}, {"atoms": "Si6–N7", "group": "NH₂", "length_ang": 1.753, "bond_order": 0.73, "charge": -1.02, "hydrogen_bonds_accepted": 1, "angle_from_the_leaving_atom": 171}, {"atoms": "Si6–N8", "group": "NH₃", "length_ang": 1.968, "bond_order": 0.45, "charge": -0.76, "hydrogen_bonds_accepted": 0, "angle_from_the_leaving_atom": 76}, {"atoms": "Si6–N9", "group": "NH₃", "length_ang": 1.906, "bond_order": 0.52, "charge": -0.76, "hydrogen_bonds_accepted": 0, "angle_from_the_leaving_atom": 73}, {"atoms": "Si6–O13", "group": "O(P)", "length_ang": 1.734, "bond_order": 0.58, "charge": -0.99, "hydrogen_bonds_accepted": 0, "angle_from_the_leaving_atom": 83}, {"atoms": "Si6–O17", "group": "OH", "length_ang": 1.659, "bond_order": 0.76, "charge": -0.93, "hydrogen_bonds_accepted": 0, "angle_from_the_leaving_atom": 78}]}, {"point": "the products' complex", "molecules": "SiH₉PN₃O₅⁻ + SiC₃H₁₂N⁺ + 2 H₂O", "free_energy_at_25_C_kJ_per_mol": {"ωB97M-V": -112.6, "PBE0-D3(BJ)": -123.4, "r²SCAN-D4": -128.7, "LC-ωPBE-D3(BJ)": -126.3, "ωB97M-V in C-PCM": -87.2}, "energy_without_thermal_terms_by_ωB97M-V_kJ_per_mol": -208.1, "centre": "Si6", "centre's_charge": 1.8, "centre's_neighbours": [{"atoms": "Si6–N5", "group": "NH₃(Si), which leaves", "length_ang": 3.907, "bond_order": 0, "charge": -0.79, "hydrogen_bonds_accepted": 0}, {"atoms": "Si6–N7", "group": "NH₃", "length_ang": 1.937, "bond_order": 0.46, "charge": -0.77, "hydrogen_bonds_accepted": 0}, {"atoms": "Si6–N8", "group": "NH₃", "length_ang": 1.965, "bond_order": 0.46, "charge": -0.77, "hydrogen_bonds_accepted": 0}, {"atoms": "Si6–N9", "group": "NH₂", "length_ang": 1.728, "bond_order": 0.79, "charge": -1.02, "hydrogen_bonds_accepted": 1}, {"atoms": "Si6–O13", "group": "O(P)", "length_ang": 1.663, "bond_order": 0.67, "charge": -1.01, "hydrogen_bonds_accepted": 0}, {"atoms": "Si6–O17", "group": "OH", "length_ang": 1.667, "bond_order": 0.72, "charge": -0.91, "hydrogen_bonds_accepted": 0}]}], "another_path": {"mechanism": "associative: the centre takes a new group, and the bond breaks afterwards", "points": ["the reactants' complex", "saddle 1", "intermediate 1", "saddle 2", "intermediate 2", "saddle 3", "intermediate 3", "saddle 4", "intermediate 4", "saddle 5", "intermediate 5", "saddle 6", "intermediate 6", "saddle 7", "intermediate 7", {"point": "saddle 10", "what": "Between the two ends of its descents, Si6–N5 breaks.", "unstable_mode_per_cm": "59i", "that_mode_mostly_changes": ["N5–Si6"], "free_energy_at_25_C_kJ_per_mol": {"ωB97M-V": -49.9, "PBE0-D3(BJ)": -54.9, "r²SCAN-D4": -64.1, "LC-ωPBE-D3(BJ)": -59.5, "ωB97M-V in C-PCM": -23.6}, "energy_without_thermal_terms_by_ωB97M-V_kJ_per_mol": -145.9, "centre": "Si6", "centre's_charge": 1.81, "centre's_neighbours": [{"atoms": "Si6–N5", "group": "NH₂(Si), which leaves", "length_ang": 3.144, "bond_order": 0.05, "charge": -1.01, "hydrogen_bonds_accepted": 0}, {"atoms": "Si6–N7", "group": "NH₃", "length_ang": 1.926, "bond_order": 0.49, "charge": -0.76, "hydrogen_bonds_accepted": 0, "angle_from_the_leaving_atom": 97}, {"atoms": "Si6–N8", "group": "NH₃", "length_ang": 1.851, "bond_order": 0.56, "charge": -0.8, "hydrogen_bonds_accepted": 0, "angle_from_the_leaving_atom": 169}, {"atoms": "Si6–N9", "group": "NH₃", "length_ang": 1.911, "bond_order": 0.51, "charge": -0.77, "hydrogen_bonds_accepted": 0, "angle_from_the_leaving_atom": 77}, {"atoms": "Si6–O13", "group": "O(P)", "length_ang": 1.651, "bond_order": 0.71, "charge": -1.0, "hydrogen_bonds_accepted": 0, "angle_from_the_leaving_atom": 80}, {"atoms": "Si6–O17", "group": "OH", "length_ang": 1.661, "bond_order": 0.75, "charge": -0.89, "hydrogen_bonds_accepted": 0, "angle_from_the_leaving_atom": 69}]}, "the products' complex"]}, "net_reaction": {"about": "That bond's reaction with the neutral reagent, between separate molecules in the continuum with no explicit water, each at 1 mol/L but for water, which is pure. The form of N[Si](N)(N)OP(=O)(O)O that is used has NH₃(Si) and O(P) in place of the named form's NH₂(Si) and OH(P), since none was found that is clearly lower by ωB97M-V. Against eight measured equilibria, ωB97M-V's net reactions are 28 kJ/mol (109%) too favourable for the four in which HF replaces a borate's OH, and 6 (47%) off on average for the rest.", "smiles": "C[Si](C)(C)N[Si](N)(N)N + O=P(O)(O)O >> C[Si](C)(C)N + N[Si](N)(N)OP(=O)(O)O", "free_energy_at_25_C_kJ_per_mol": {"ωB97M-V": -76.6, "PBE0-D3(BJ)": -78.4, "r²SCAN-D4": -82.8, "LC-ωPBE-D3(BJ)": -79.7, "CCSD(T)": -75.8, "ωB97M-V in C-PCM": -68.8}, "energy_without_thermal_terms_by_ωB97M-V_kJ_per_mol": -83.3}, "other_saddles_or_held_points": {"about": "These are the structures' own B3LYP-D4 energies, with no thermal terms, above the reactants' complex. None is on the paths above.", "list": [{"between": ["an adduct", "an adduct"], "is_a_saddle": true, "energy_kJ_per_mol": -29.0, "changing_bonds_ang": ["N–H 1.35", "O–H 1.50", "O–H 1.04", "O–H 1.18"]}, {"between": ["an adduct", "an adduct"], "is_a_saddle": true, "energy_kJ_per_mol": -12.6, "changing_bonds_ang": ["N–H 1.37", "O–H 1.31", "O–H 1.16", "O–H 1.12"]}, {"between": ["an adduct", "an adduct"], "is_a_saddle": true, "energy_kJ_per_mol": -7.8, "changing_bonds_ang": ["N–H 1.46", "O–H 1.10"]}, {"between": ["the products' complex", "an adduct"], "is_a_saddle": true, "energy_kJ_per_mol": -4.0, "changing_bonds_ang": ["N–Si 3.00"]}, {"between": ["intermediate 8", "intermediate 3"], "is_a_saddle": true, "energy_kJ_per_mol": 3.2, "changing_bonds_ang": ["Si–O 2.84"]}, {"between": ["intermediate 4", "intermediate 1"], "is_a_saddle": true, "energy_kJ_per_mol": 17.0, "changing_bonds_ang": ["O–H 1.19", "O–H 1.04", "O–H 1.22"]}, {"between": ["the reactants' complex", "an adduct"], "is_a_saddle": true, "energy_kJ_per_mol": 27.1, "changing_bonds_ang": ["Si–O 2.32", "N–H 1.61", "O–H 1.03"]}, {"between": ["the reactants' complex", "an adduct"], "is_a_saddle": true, "energy_kJ_per_mol": 37.8, "changing_bonds_ang": ["Si–O 2.41"]}]}, "starts_in_the_search": 8805, "series": ["Si(NH₂)₃ bound to N, in which what changes is the group that leaves", "Si(NH₂)₃–NHSi(CH₃)₃ with each etchant"], "structures_ang": {"the separate cluster": ["C 1.235 0.379 2.155", "Si -0.045 -0.573 1.170", "C -0.104 -2.341 1.786", "C -1.716 0.245 1.397", "N 0.370 -0.636 -0.523", "Si 0.193 0.530 -1.779", "N 1.139 -0.093 -3.084", "N 0.550 2.041 -1.030", "N -1.343 0.819 -2.511", "H 0.979 0.383 3.228", "H 2.234 -0.076 2.045", "H 1.301 1.427 1.822", "H -0.340 -2.372 2.862", "H -0.872 -2.925 1.252", "H 0.867 -2.844 1.640", "H -1.987 0.292 2.465", "H -1.710 1.275 1.005", "H -2.504 -0.315 0.868", "H 0.616 -1.569 -0.855", "H 1.123 0.389 -3.980", "H 2.072 -0.453 -2.896", "H 0.415 2.905 -1.552", "H 1.350 2.121 -0.409", "H -2.069 1.285 -1.971", "H -1.752 0.103 -3.107"], "the reactants' complex": ["C 1.034 2.216 -3.257", "Si 1.525 1.045 -1.884", "C 2.451 -0.412 -2.604", "C 2.569 1.928 -0.611", "N 0.095 0.485 -1.028", "Si -1.165 -0.544 -1.459", "N -1.186 -2.044 -0.602", "N -2.688 0.226 -0.743", "N -1.306 -0.708 -3.132", "O -2.475 0.122 2.016", "P -1.139 -0.237 2.623", "O -0.098 0.808 2.000", "O -1.037 -0.276 4.119", "O -0.673 -1.670 2.086", "O 2.370 0.413 2.853", "O -4.218 -1.974 1.549", "O 1.411 -0.511 5.223", "H 0.486 3.084 -2.856", "H 0.388 1.719 -3.999", "H 1.926 2.590 -3.787", "H 3.358 -0.077 -3.133", "H 1.825 -0.964 -3.323", "H 2.757 -1.114 -1.810", "H 2.012 2.761 -0.150", "H 3.477 2.344 -1.078", "H 2.882 1.240 0.190", "H 0.095 0.739 -0.033", "H -0.432 -2.690 -0.847", "H -2.065 -2.568 -0.608", "H -3.543 -0.300 -0.966", "H -2.832 1.180 -1.095", "H -1.790 -1.499 -3.551", "H -1.233 0.078 -3.773", "H -2.635 0.279 0.309", "H 0.854 0.685 2.306", "H -0.853 -1.812 1.103", "H 2.863 1.237 2.990", "H 2.162 0.074 3.762", "H -3.586 -1.242 1.748", "H -3.658 -2.683 1.199", "H 0.484 -0.476 4.863", "H 1.585 -1.450 5.387"], "saddle 1": ["C 0.328 -1.780 2.483", "Si -0.843 -0.530 1.738", "C -2.520 -1.277 1.400", "C -0.990 0.947 2.872", "N -0.140 -0.086 0.176", "Si -0.822 0.980 -0.998", "N -1.851 -0.229 -2.003", "N -2.111 1.990 -0.563", "N 0.344 1.290 -2.255", "O -0.089 -1.936 -3.288", "P 1.152 -2.228 -2.481", "O 2.017 -0.867 -2.385", "O 2.053 -3.337 -2.909", "O 0.725 -2.510 -0.954", "O 3.291 -0.611 0.114", "O 2.728 1.832 1.198", "O 0.376 2.671 0.188", "H 0.002 -2.063 3.497", "H 0.385 -2.695 1.873", "H 1.345 -1.359 2.561", "H -2.437 -2.144 0.724", "H -2.986 -1.619 2.338", "H -3.200 -0.544 0.936", "H -1.662 1.711 2.452", "H -0.004 1.412 3.037", "H -1.389 0.640 3.853", "H 0.314 -1.704 -0.526", "H -2.430 0.235 -2.713", "H -1.242 -0.919 -2.514", "H -2.000 2.814 0.016", "H -3.032 1.920 -0.987", "H 0.946 2.101 -2.117", "H -0.037 1.340 -3.202", "H 2.864 -1.289 0.661", "H 1.430 -0.036 -2.364", "H 0.517 3.505 -0.285", "H 2.881 -0.717 -0.774", "H 3.482 2.413 1.018", "H 0.863 0.088 0.277", "H 2.968 0.959 0.794", "H -2.496 -0.773 -1.420", "H 1.269 2.402 0.533"], "intermediate 1": ["C -0.015 -1.832 2.633", "Si -1.077 -0.579 1.739", "C -2.681 -1.350 1.179", "C -1.408 0.871 2.876", "N -0.148 -0.052 0.330", "Si -0.709 1.131 -0.836", "N 0.288 2.584 0.047", "N -2.169 1.999 -0.645", "N 0.333 1.244 -2.254", "O -0.383 -2.066 -2.797", "P 1.031 -2.270 -2.277", "O 1.867 -0.935 -2.605", "O 1.796 -3.449 -2.770", "O 0.973 -2.323 -0.681", "O 4.083 -0.392 -1.044", "O 2.664 1.091 0.774", "O -1.729 -0.228 -1.737", "H -0.498 -2.145 3.573", "H 0.154 -2.731 2.019", "H 0.969 -1.403 2.885", "H -2.499 -2.183 0.481", "H -3.226 -1.748 2.051", "H -3.331 -0.618 0.677", "H -2.022 1.638 2.379", "H -0.461 1.343 3.188", "H -1.939 0.545 3.787", "H 0.496 -1.512 -0.296", "H 1.270 2.308 0.214", "H 0.292 3.464 -0.479", "H -2.234 2.877 -0.141", "H -3.085 1.607 -0.840", "H 0.946 2.057 -2.312", "H -0.158 1.169 -3.146", "H 4.417 -1.223 -0.674", "H 1.319 -0.077 -2.456", "H -1.195 -1.011 -2.176", "H 3.339 -0.657 -1.633", "H 3.190 1.216 1.577", "H 0.794 0.213 0.647", "H 3.228 0.552 0.166", "H -0.104 2.796 0.970", "H -2.377 0.076 -2.393"], "saddle 2": ["C -0.151 -2.455 -0.721", "Si 0.109 -1.667 0.950", "C -0.965 -2.487 2.243", "C 1.899 -1.776 1.471", "N -0.276 0.064 0.828", "Si -1.852 0.671 0.287", "N -2.405 0.959 2.208", "N -3.188 -0.382 0.114", "N -1.866 2.418 0.049", "O 0.261 1.915 -2.429", "P 1.316 2.387 -1.410", "O 2.522 3.037 -1.993", "O 1.745 1.113 -0.555", "O 0.602 3.367 -0.388", "O 3.140 -0.860 -2.011", "O 4.404 1.380 -3.215", "O -1.459 0.498 -1.502", "H 0.413 -1.928 -1.507", "H -1.215 -2.481 -1.005", "H 0.207 -3.498 -0.695", "H -0.838 -1.997 3.223", "H -0.692 -3.549 2.358", "H -2.031 -2.436 1.972", "H 2.568 -1.342 0.712", "H 2.066 -1.241 2.421", "H 2.191 -2.828 1.622", "H -0.001 0.506 1.711", "H 4.088 0.520 -2.864", "H -2.406 0.083 2.740", "H -3.760 -0.723 0.879", "H -0.349 3.049 -0.148", "H 0.952 0.679 -0.040", "H -2.261 2.711 -0.846", "H -3.438 -0.807 -0.773", "H -3.350 1.350 2.288", "H -2.304 2.986 0.774", "H -1.329 -0.405 -1.829", "H 2.630 -0.239 -1.447", "H 3.772 2.020 -2.816", "H -0.611 1.182 -1.986", "H -1.784 1.599 2.715", "H 3.649 -1.396 -1.384"], "intermediate 2": ["C -0.261 -2.953 -1.037", "Si 0.381 -2.044 0.449", "C -0.489 -2.480 2.030", "C 2.227 -2.192 0.613", "N 0.101 -0.244 0.170", "Si -1.595 0.459 -0.182", "N -1.621 0.992 1.756", "N -2.936 -0.550 0.127", "N -1.522 2.162 -0.582", "O 0.224 1.301 -3.459", "P 1.465 1.844 -2.602", "O 2.451 2.467 -3.533", "O 1.947 0.721 -1.702", "O 0.850 3.003 -1.676", "O 0.809 2.635 2.055", "O 2.926 1.479 0.716", "O -1.474 0.056 -1.877", "H 0.177 -2.556 -1.966", "H -1.358 -2.909 -1.111", "H 0.027 -4.015 -0.956", "H -0.148 -1.833 2.855", "H -0.260 -3.524 2.302", "H -1.581 -2.380 1.935", "H 2.738 -1.850 -0.301", "H 2.596 -1.594 1.462", "H 2.506 -3.243 0.790", "H 0.533 0.230 0.971", "H 2.622 1.202 -0.188", "H -1.575 0.199 2.403", "H -3.407 -1.063 -0.611", "H 0.024 2.705 -1.173", "H 0.727 0.041 -0.623", "H -1.992 2.403 -1.455", "H -3.381 -0.678 1.031", "H -2.479 1.500 1.989", "H -1.785 2.848 0.123", "H -1.558 -0.877 -2.115", "H 1.568 2.233 1.563", "H 3.181 0.654 1.155", "H -0.440 0.788 -2.901", "H -0.825 1.614 1.987", "H 0.609 3.449 1.570"], "saddle 3": ["C -1.528 2.528 1.136", "Si 0.104 2.487 0.253", "C 1.462 3.322 1.215", "C -0.018 3.188 -1.469", "N 0.596 0.741 -0.007", "Si 0.370 -0.743 1.289", "N 0.088 -2.257 2.500", "N 1.228 0.099 2.497", "N 1.219 -1.813 0.115", "O 0.071 -1.944 -2.131", "P -1.483 -1.665 -2.135", "O -1.838 -1.495 -3.703", "O -1.769 -0.315 -1.517", "O -2.233 -2.841 -1.563", "O 1.599 0.129 -3.240", "O -1.330 -4.083 0.691", "O -1.276 -0.709 1.102", "H -1.838 3.579 1.262", "H -2.310 2.007 0.563", "H -1.461 2.068 2.133", "H 1.450 3.064 2.285", "H 2.454 3.077 0.803", "H 1.328 4.414 1.138", "H -0.768 2.644 -2.064", "H 0.952 3.120 -1.990", "H -0.311 4.250 -1.433", "H 0.046 0.433 -0.826", "H 0.943 -2.666 2.890", "H -0.506 -2.000 3.294", "H 1.735 0.962 2.337", "H 1.462 -0.310 3.397", "H 2.137 -1.448 -0.153", "H 0.570 -1.916 -1.098", "H 1.045 -0.592 -2.865", "H -1.790 -2.325 -4.206", "H 1.380 -2.770 0.433", "H 1.118 0.940 -3.022", "H -1.632 -3.623 -0.135", "H 1.567 0.752 -0.342", "H -0.812 -4.839 0.380", "H -0.413 -3.002 1.980", "H -1.606 -0.451 0.207"], "intermediate 3": ["C -1.955 -1.668 2.087", "Si -1.150 -0.010 1.861", "C 0.096 0.360 3.188", "C -2.366 1.373 1.625", "N -0.144 -0.109 0.327", "Si -0.848 -0.441 -1.340", "N -0.623 -2.375 -1.048", "N -2.506 -0.698 -1.603", "N -1.115 1.486 -1.588", "O 3.716 2.204 -0.109", "P 2.472 2.204 -0.960", "O 2.426 1.066 -1.996", "O 2.579 3.600 -1.823", "O 1.158 2.280 -0.176", "O 3.716 -1.162 -1.306", "O 1.885 -2.132 0.430", "O 0.370 -0.479 -2.443", "H -2.679 -1.883 1.286", "H -1.204 -2.473 2.109", "H -2.498 -1.684 3.047", "H -0.403 0.442 4.168", "H 0.615 1.311 2.987", "H 0.851 -0.440 3.255", "H -3.092 1.148 0.828", "H -1.852 2.316 1.379", "H -2.928 1.528 2.561", "H 1.830 3.719 -2.429", "H 0.606 -0.815 0.496", "H -1.324 -2.811 -0.441", "H -3.164 0.041 -1.835", "H -0.298 2.012 -1.212", "H 0.398 0.796 0.249", "H -1.194 1.710 -2.585", "H -2.951 -1.610 -1.596", "H -0.667 -2.869 -1.944", "H -1.949 1.872 -1.136", "H 4.568 -0.911 -0.919", "H 3.283 -0.298 -1.567", "H 2.626 -1.799 -0.143", "H 2.285 -2.387 1.274", "H 0.298 -2.588 -0.637", "H 1.128 0.175 -2.322"], "saddle 4": ["C 0.171 1.620 2.686", "Si -0.070 -0.120 2.064", "C 1.272 -1.254 2.681", "C -1.767 -0.747 2.518", "N 0.069 -0.013 0.275", "Si -0.091 -1.421 -0.823", "N 1.823 -1.819 -0.642", "N -2.025 -1.047 -1.049", "N -0.473 -2.968 -0.219", "O 1.973 3.519 0.027", "P 2.231 2.391 -1.136", "O 2.253 1.091 -0.275", "O 1.040 2.427 -2.076", "O 3.568 2.647 -1.776", "O -1.482 1.883 -1.618", "O -1.479 0.435 -3.955", "O 0.223 -1.061 -2.406", "H -0.556 2.308 2.223", "H 1.183 1.990 2.460", "H 0.027 1.658 3.778", "H 2.265 -0.923 2.337", "H 1.279 -1.246 3.784", "H 1.115 -2.294 2.357", "H -1.886 -0.761 3.614", "H -2.550 -0.093 2.101", "H -1.934 -1.769 2.143", "H -1.638 1.072 -3.218", "H 1.206 0.592 0.003", "H -1.972 2.698 -1.438", "H -2.182 -0.060 -1.294", "H -2.449 -1.611 -1.793", "H 0.219 -3.653 0.068", "H -0.584 0.719 -0.038", "H -2.569 -1.228 -0.199", "H 2.124 -2.503 -1.342", "H -1.419 -3.319 -0.103", "H 2.377 -0.967 -0.796", "H -0.521 2.154 -1.740", "H 1.916 4.417 -0.336", "H -2.347 0.048 -4.146", "H 2.104 -2.188 0.271", "H -0.443 -0.604 -2.972"], "intermediate 4": ["C 0.444 2.996 0.984", "Si 0.329 1.207 1.522", "C -0.954 1.029 2.869", "C 2.002 0.618 2.111", "N -0.123 0.174 0.168", "Si -1.596 0.248 -0.756", "N -1.799 -0.961 -1.995", "N -2.524 -0.976 0.532", "N -0.849 1.457 -2.101", "O 2.306 -0.563 -1.534", "P 1.780 -1.095 -2.961", "O 0.639 -2.166 -2.587", "O 2.861 -1.844 -3.677", "O 1.159 0.106 -3.623", "O 2.895 -2.496 0.188", "O 0.316 -2.465 1.061", "O -2.683 1.463 -0.400", "H 0.769 3.640 1.818", "H 1.173 3.110 0.164", "H -0.530 3.368 0.626", "H -0.666 1.634 3.745", "H -1.945 1.379 2.538", "H -1.047 -0.019 3.200", "H 2.737 0.646 1.291", "H 1.953 -0.416 2.488", "H 2.375 1.263 2.924", "H 0.693 0.068 -0.450", "H -2.425 -1.748 -1.829", "H -1.936 -0.641 -2.953", "H -3.502 -1.160 0.282", "H -2.055 -1.887 0.583", "H -0.466 2.301 -1.667", "H -1.556 1.779 -2.771", "H 2.601 -1.288 -0.908", "H -0.235 -1.750 -2.318", "H -0.082 1.021 -2.658", "H 3.478 -2.188 0.898", "H 1.992 -2.550 0.596", "H 0.135 -1.520 0.798", "H 0.221 -2.478 2.025", "H -2.534 -0.615 1.491", "H -3.350 1.321 0.284"], "saddle 5": ["C -0.562 3.690 1.328", "Si -1.826 2.362 0.946", "C -2.383 2.526 -0.836", "C -3.290 2.550 2.093", "N -1.196 0.751 1.237", "Si -0.148 -0.331 0.422", "N -1.074 -1.925 1.088", "N -0.536 -0.884 -1.248", "N 0.937 1.103 -0.392", "O 1.768 -4.925 -2.176", "P 1.584 -3.693 -1.126", "O 2.948 -3.562 -0.490", "O 0.423 -3.994 -0.210", "O 1.252 -2.456 -2.037", "O 2.916 -0.223 -2.172", "O 3.766 -1.158 0.290", "O 1.194 -0.947 1.164", "H -1.035 4.685 1.256", "H 0.292 3.684 0.633", "H -0.170 3.575 2.352", "H -1.557 2.401 -1.556", "H -2.820 3.524 -1.010", "H -3.150 1.770 -1.072", "H -2.983 2.448 3.147", "H -4.060 1.789 1.885", "H -3.751 3.544 1.970", "H -1.754 0.289 1.956", "H 4.525 -1.213 0.888", "H -2.072 -1.973 0.862", "H -0.554 -0.144 -1.953", "H 0.388 -1.742 -1.664", "H 0.425 1.788 -0.955", "H 1.438 1.634 0.326", "H -1.428 -1.377 -1.335", "H -0.607 -2.762 0.681", "H 1.658 0.706 -1.025", "H 2.381 -1.045 -2.252", "H 3.454 -0.403 -1.374", "H 3.534 -2.098 0.033", "H 0.948 -5.147 -2.646", "H -0.997 -2.010 2.106", "H 2.121 -0.809 0.864"], "intermediate 5": ["C 1.808 2.131 -2.333", "Si 0.535 0.879 -2.891", "C -0.440 1.547 -4.338", "C 1.394 -0.705 -3.401", "N -0.660 0.604 -1.626", "Si -0.672 0.166 0.021", "N 1.111 -0.593 0.028", "N -2.523 0.741 0.283", "N -1.279 -1.566 0.387", "O -1.060 -1.902 3.059", "P 0.404 -1.836 3.508", "O 0.738 -0.599 4.333", "O 1.372 -2.059 2.354", "O 0.515 -3.132 4.511", "O 1.874 1.252 2.820", "O -3.002 -0.058 3.056", "O -0.317 1.134 1.299", "H 1.325 3.085 -2.064", "H 2.529 2.328 -3.144", "H 2.381 1.784 -1.457", "H -0.972 2.474 -4.068", "H 0.231 1.774 -5.182", "H -1.185 0.813 -4.686", "H 2.131 -1.063 -2.663", "H 1.944 -0.529 -4.341", "H 0.666 -1.512 -3.582", "H 1.514 0.544 3.435", "H -1.570 0.930 -1.954", "H 1.287 -1.264 -0.726", "H -3.214 0.340 -0.360", "H -2.597 1.759 0.191", "H -1.215 -1.765 1.437", "H -2.253 -1.733 0.116", "H -2.822 0.513 1.253", "H 1.848 0.115 -0.036", "H -0.732 -2.298 -0.080", "H 2.689 0.880 2.453", "H 0.569 1.155 1.749", "H -2.768 0.687 3.629", "H -2.250 -0.703 3.152", "H 1.278 -1.116 0.929", "H 1.388 -3.202 4.929"], "saddle 6": ["C -0.320 3.260 -1.057", "Si -0.557 2.807 0.742", "C -2.363 2.422 1.056", "C 0.020 4.189 1.859", "N 0.431 1.411 1.126", "Si 0.379 -0.143 0.443", "N -0.853 -1.002 1.695", "N 1.684 0.067 -1.004", "N 1.711 -1.160 1.303", "O -1.206 -3.885 -1.845", "P 0.274 -3.206 -1.748", "O 1.207 -4.219 -2.390", "O 0.556 -2.954 -0.266", "O 0.201 -1.873 -2.516", "O 3.764 -3.630 -1.706", "O -2.945 -2.060 -0.719", "O -0.797 -0.282 -0.719", "H 0.735 3.499 -1.268", "H -0.931 4.139 -1.325", "H -0.619 2.429 -1.717", "H -2.693 1.567 0.443", "H -3.004 3.284 0.809", "H -2.528 2.164 2.115", "H 1.081 4.428 1.680", "H -0.095 3.913 2.921", "H -0.570 5.103 1.682", "H 0.988 1.508 1.976", "H -2.293 -1.325 -0.676", "H -1.786 -0.592 1.586", "H 2.673 0.130 -0.748", "H 1.571 -0.697 -1.694", "H 1.570 -1.309 2.308", "H 1.638 -2.088 0.824", "H 1.464 0.932 -1.507", "H -0.949 -2.005 1.495", "H 2.667 -0.805 1.195", "H 3.710 -3.410 -0.764", "H 2.828 -3.857 -1.958", "H -3.638 -1.749 -1.321", "H -1.899 -3.287 -1.465", "H -0.608 -0.906 2.686", "H -0.498 -0.806 -1.531"], "intermediate 6": ["C -0.639 3.576 -1.991", "Si -0.861 1.801 -1.415", "C -2.575 1.642 -0.664", "C -0.747 0.675 -2.914", "N 0.415 1.502 -0.281", "Si 0.821 0.068 0.674", "N 2.517 0.973 1.260", "N 1.897 -0.735 -0.795", "N 1.470 -1.469 1.729", "O -2.034 -2.461 -1.141", "P -1.361 -2.170 0.165", "O -2.531 -1.856 1.222", "O -0.527 -0.846 0.061", "O -0.472 -3.265 0.738", "O -1.457 -1.130 3.556", "O 1.688 -3.720 -0.818", "O 0.069 0.564 2.181", "H 0.344 3.722 -2.470", "H -0.711 4.282 -1.146", "H -1.416 3.851 -2.724", "H -2.673 2.294 0.221", "H -3.347 1.944 -1.392", "H -2.788 0.610 -0.350", "H -0.867 -0.383 -2.639", "H 0.229 0.791 -3.417", "H -1.533 0.924 -3.648", "H 0.962 2.337 -0.088", "H -0.476 1.347 2.022", "H 3.195 0.386 1.756", "H 2.894 -0.500 -0.800", "H 1.520 -0.374 -1.674", "H 2.423 -1.780 1.522", "H 1.436 -1.269 2.732", "H 1.840 -1.767 -0.853", "H 2.274 1.728 1.908", "H 0.848 -2.282 1.556", "H -2.191 -1.620 2.133", "H -2.054 -0.629 4.132", "H 1.402 -4.077 -1.671", "H 0.857 -3.644 -0.278", "H 3.029 1.409 0.486", "H -0.872 -0.449 3.118"], "saddle 7": ["C -2.086 -1.509 -1.390", "Si -0.311 -1.962 -1.041", "C 0.858 -1.513 -2.418", "C -0.202 -3.796 -0.693", "N 0.273 -1.201 0.486", "Si 0.369 0.635 0.815", "N 1.007 0.147 2.641", "N -1.457 0.671 1.525", "N 0.472 2.505 1.416", "O -0.404 3.545 -1.140", "P -0.045 2.209 -1.771", "O -0.702 1.892 -3.076", "O -0.339 1.081 -0.705", "O 1.556 2.127 -1.951", "O 2.740 -1.696 0.760", "O -2.661 3.113 0.378", "O 1.997 0.799 0.282", "H -2.712 -1.676 -0.496", "H -2.479 -2.153 -2.195", "H -2.195 -0.461 -1.699", "H 0.800 -0.452 -2.691", "H 1.897 -1.744 -2.134", "H 0.613 -2.111 -3.312", "H 0.831 -4.097 -0.455", "H -0.532 -4.376 -1.571", "H -0.844 -4.079 0.158", "H -0.200 -1.687 1.256", "H 1.949 1.631 -1.172", "H 0.347 -0.406 3.198", "H -2.007 -0.131 1.205", "H -1.952 1.512 1.169", "H 1.441 2.753 1.635", "H 0.173 3.137 0.651", "H -1.550 0.687 2.546", "H 1.852 -0.429 2.553", "H -0.089 2.751 2.237", "H 1.416 -1.552 0.595", "H 3.068 -2.260 0.046", "H -1.897 3.365 -0.200", "H -2.758 3.848 1.000", "H 1.272 0.944 3.229", "H 2.493 -0.065 0.327"], "intermediate 7": ["C -2.910 -0.330 2.752", "Si -1.869 0.177 1.289", "C -2.496 -0.629 -0.261", "C -1.687 2.023 1.244", "N -0.219 -0.549 1.682", "Si 1.382 -0.376 0.574", "N 3.023 -0.285 -0.450", "N 0.932 -2.003 -0.396", "N 1.826 1.327 1.413", "O -0.526 1.845 -2.437", "P 0.787 1.638 -1.692", "O 1.252 2.856 -0.898", "O 0.488 0.476 -0.612", "O 1.901 1.085 -2.601", "O -1.357 -0.255 -3.867", "O 1.149 -1.429 -3.271", "O 2.304 -1.254 1.736", "H -2.504 0.080 3.692", "H -3.938 0.049 2.634", "H -2.961 -1.427 2.849", "H -1.934 -0.307 -1.145", "H -2.426 -1.727 -0.177", "H -3.559 -0.372 -0.402", "H -1.154 2.373 0.352", "H -2.688 2.485 1.260", "H -1.144 2.375 2.137", "H 0.020 -0.213 2.625", "H -0.370 -1.553 1.848", "H 3.412 -1.214 -0.639", "H -0.037 -2.307 -0.265", "H 1.032 -1.868 -1.423", "H 1.216 1.584 2.194", "H 2.778 1.351 1.789", "H 1.517 -2.798 -0.122", "H 2.855 0.184 -1.367", "H -2.130 -0.617 -3.409", "H -1.080 0.538 -3.320", "H 1.728 2.086 0.703", "H 1.511 -0.520 -3.087", "H 0.223 -1.225 -3.526", "H 3.770 0.227 0.027", "H 1.881 -1.501 2.568"], "saddle 8": ["C -2.991 -0.407 2.788", "Si -1.894 0.152 1.382", "C -2.542 -0.506 -0.231", "C -1.672 1.996 1.454", "N -0.291 -0.652 1.715", "Si 1.408 -0.406 0.695", "N 3.034 -0.402 -0.419", "N 0.826 -1.923 -0.429", "N 1.939 1.009 1.630", "O -0.566 1.734 -2.397", "P 0.736 1.589 -1.653", "O 1.042 2.999 -0.904", "O 0.536 0.588 -0.478", "O 1.951 1.231 -2.482", "O -1.269 -0.485 -3.789", "O 1.367 -1.370 -3.328", "O 2.146 -1.602 1.723", "H -2.591 -0.077 3.761", "H -4.002 0.017 2.676", "H -3.084 -1.505 2.809", "H -1.931 -0.176 -1.081", "H -2.561 -1.609 -0.216", "H -3.575 -0.156 -0.385", "H -1.135 2.390 0.583", "H -2.663 2.477 1.501", "H -1.118 2.281 2.364", "H -0.011 -0.384 2.664", "H -0.462 -1.661 1.806", "H 3.347 -1.329 -0.718", "H -0.185 -2.076 -0.417", "H 1.063 -1.785 -1.428", "H 1.406 1.863 1.494", "H 2.098 0.882 2.628", "H 1.255 -2.803 -0.130", "H 2.925 0.182 -1.266", "H -1.923 -0.960 -3.255", "H -1.067 0.338 -3.268", "H 1.824 3.451 -1.258", "H 1.693 -0.465 -3.122", "H 0.424 -1.208 -3.559", "H 3.792 0.002 0.135", "H 2.722 -1.233 2.405"], "intermediate 8": ["C -3.188 -0.784 2.614", "Si -2.173 -0.119 1.194", "C -2.903 -0.668 -0.424", "C -1.942 1.715 1.391", "N -0.549 -0.940 1.382", "Si 1.075 -0.628 0.277", "N 2.637 -0.521 -0.898", "N 0.423 -2.042 -0.931", "N 1.661 0.733 1.319", "O -1.111 1.729 -2.503", "P 0.246 1.507 -1.909", "O 0.682 2.904 -1.237", "O 0.154 0.477 -0.728", "O 1.351 1.073 -2.861", "O 3.045 2.617 -0.020", "O 1.056 -1.441 -3.769", "O 1.883 -1.904 1.146", "H -2.734 -0.526 3.585", "H -4.204 -0.356 2.590", "H -3.281 -1.881 2.559", "H -2.331 -0.297 -1.285", "H -2.944 -1.769 -0.472", "H -3.937 -0.294 -0.505", "H -1.415 2.167 0.541", "H -2.930 2.194 1.487", "H -1.375 1.934 2.311", "H -0.226 -0.753 2.339", "H -0.714 -1.954 1.398", "H 2.956 -1.435 -1.231", "H -0.594 -2.147 -0.907", "H 0.648 -1.867 -1.927", "H 0.918 1.379 1.586", "H 2.127 0.455 2.183", "H 0.814 -2.957 -0.689", "H 2.452 0.069 -1.728", "H 2.613 1.889 0.550", "H 3.258 3.336 0.593", "H 1.591 2.881 -0.820", "H 1.136 -0.479 -3.527", "H 0.271 -1.495 -4.333", "H 3.426 -0.110 -0.394", "H 2.129 -1.687 2.054"], "saddle 9": ["C -3.327 -0.692 2.730", "Si -2.015 -0.121 1.518", "C -2.583 -0.452 -0.230", "C -1.672 1.695 1.807", "N -0.506 -0.994 1.763", "Si 1.812 -0.420 -0.079", "N 3.289 0.001 -0.926", "N 2.583 -1.629 1.269", "N 1.865 0.873 1.321", "O -0.399 2.416 -2.276", "P 0.838 2.043 -1.510", "O 1.299 3.003 -0.441", "O 0.654 0.605 -0.864", "O 2.026 1.802 -2.574", "O -1.536 0.536 -3.791", "O -0.495 -1.817 -2.890", "O 1.176 -1.804 -0.737", "H -2.994 -0.545 3.771", "H -4.265 -0.128 2.592", "H -3.552 -1.764 2.594", "H -1.865 -0.059 -0.963", "H -2.702 -1.533 -0.408", "H -3.558 0.029 -0.410", "H -0.975 2.096 1.056", "H -2.604 2.281 1.758", "H -1.228 1.854 2.804", "H -0.250 -1.118 2.745", "H -0.486 -1.919 1.330", "H 3.728 -0.776 -1.421", "H 1.918 -1.887 2.005", "H 2.860 -2.505 0.814", "H 1.075 0.702 1.952", "H 2.718 0.889 1.889", "H 3.418 -1.264 1.739", "H 2.689 1.179 -2.141", "H 1.730 1.820 0.907", "H -1.106 1.257 -3.251", "H -1.281 0.719 -4.707", "H 0.006 -2.195 -3.629", "H -0.854 -0.960 -3.237", "H 4.016 0.475 -0.388", "H 0.550 -1.693 -1.493"], "the products' complex": ["C 1.840 2.857 1.623", "Si 1.035 2.485 -0.008", "C 2.197 1.732 -1.246", "C 0.051 3.902 -0.691", "N -0.199 1.177 0.329", "Si 0.340 -2.638 -0.321", "N -0.371 -3.570 1.221", "N 1.004 -1.672 -1.898", "N 1.143 -1.503 0.705", "O -1.319 -0.062 -1.803", "P -2.222 -1.189 -1.282", "O -2.946 -0.781 0.009", "O -1.220 -2.396 -0.844", "O -3.141 -1.774 -2.328", "O -2.981 1.625 1.178", "O -2.014 -1.489 2.400", "O 1.015 -4.082 -0.810", "H 2.328 1.959 2.035", "H 1.101 3.219 2.356", "H 2.609 3.638 1.499", "H 2.977 2.459 -1.524", "H 2.694 0.840 -0.834", "H 1.660 1.439 -2.162", "H 0.716 4.746 -0.938", "H -0.481 3.606 -1.609", "H -0.692 4.256 0.043", "H -0.641 0.799 -0.562", "H -0.998 1.483 0.909", "H -0.953 -2.922 1.787", "H 0.909 -2.217 -2.760", "H 0.390 -0.844 -2.018", "H 1.979 -1.024 0.376", "H 1.235 -1.694 1.701", "H 1.977 -1.356 -1.854", "H 0.346 -3.969 1.834", "H 0.215 0.328 0.760", "H -3.337 2.290 0.571", "H -3.022 0.764 0.676", "H -2.352 -1.211 1.501", "H -1.423 -0.772 2.673", "H -0.978 -4.343 0.936", "H 1.530 -4.100 -1.628"], "saddle 10": ["C 2.748 1.562 0.525", "Si 1.307 2.754 0.500", "C 1.966 4.483 0.180", "C 0.330 2.747 2.093", "N 0.214 2.211 -0.750", "Si -0.990 -0.684 -0.985", "N -2.763 -0.253 -0.370", "N -1.465 -2.428 -1.381", "N 0.820 -0.911 -1.554", "O 0.856 -0.751 2.707", "P 0.332 -1.660 1.623", "O 1.431 -2.290 0.753", "O -0.518 -0.684 0.598", "O -0.676 -2.696 2.110", "O -3.027 -2.800 0.983", "O 0.678 -4.249 -0.876", "O -1.367 0.233 -2.317", "H 2.417 0.542 0.769", "H 3.238 1.534 -0.464", "H 3.506 1.866 1.266", "H 2.511 4.527 -0.778", "H 1.145 5.218 0.136", "H 2.661 4.797 0.978", "H -0.124 1.763 2.279", "H -0.477 3.498 2.053", "H 0.976 2.995 2.952", "H 0.534 2.301 -1.715", "H -0.742 2.565 -0.706", "H -2.761 0.653 0.112", "H -2.185 -2.770 -0.711", "H -1.857 -2.518 -2.326", "H 1.291 0.000 -1.569", "H 0.951 -1.336 -2.477", "H -0.680 -3.119 -1.306", "H -3.451 -0.178 -1.126", "H 1.313 -1.489 -0.837", "H -2.155 -2.814 1.489", "H -3.562 -3.530 1.326", "H 1.011 -3.615 -0.177", "H 0.333 -5.012 -0.388", "H -3.110 -0.954 0.304", "H -0.661 0.494 -2.925"]}, "run_times": ["search by a learned potential (OrbMol-v2) plus a model of solvation (42 atoms): 933 s on 32 vCPUs (AMD EPYC).", "convergence of saddles, with the descents to their ends, by B3LYP-D4 in C-PCM water, in PySCF, 18 runs (42 atoms): 546 to 5,643 s each on 16 vCPUs (AMD EPYC, Intel Xeon).", "relaxation of the lowest candidates by B3LYP-D4 in C-PCM water, in PySCF, 11 runs (42 atoms): 163 to 1,672 s each on 16 vCPUs (AMD EPYC, Intel Xeon).", "vibrations by B3LYP-D4 in C-PCM water, in PySCF, 40 runs (42 atoms): 929 to 2,870 s each on 32 vCPUs (AMD EPYC, Intel Xeon).", "def2-TZVPD single points in PySCF, in four functionals in SMD water, and in ωB97M-V also in C-PCM and a vacuum, 26 runs (42 atoms): 778 to 2,237 s each on 16 vCPUs (AMD EPYC, Intel Xeon).", "search by a learned potential (OrbMol-v2) plus a model of solvation, 4 runs (16 to 25 atoms): 29 to 501 s each on 16 vCPUs (AMD EPYC, Intel Xeon).", "relaxation of the lowest candidates by B3LYP-D4 in C-PCM water, in PySCF, 2 runs (17 to 25 atoms): 192 to 354 s each on 8 vCPUs (AMD EPYC, Intel Xeon).", "vibrations by B3LYP-D4 in C-PCM water, in PySCF, 3 runs (17 to 25 atoms): 212 to 541 s each on 16 vCPUs (AMD EPYC, Intel Xeon).", "relaxation of the lowest candidates by B3LYP-D4 in C-PCM water, in PySCF, 3 runs (8 to 17 atoms): 26 to 276 s each on 4 vCPUs (AMD EPYC).", "search by a learned potential (OrbMol-v2) plus a model of solvation (8 atoms): 161 s on 4 vCPUs (AMD EPYC).", "vibrations by B3LYP-D4 in C-PCM water, in PySCF, 2 runs (8 to 16 atoms): 79 to 258 s each on 4 vCPUs (AMD EPYC).", "def2-TZVPD single points in PySCF, in four functionals in SMD water, and in ωB97M-V also in C-PCM and a vacuum, 5 runs (8 to 25 atoms): 139 to 712 s each on 4 vCPUs (AMD EPYC)."]}